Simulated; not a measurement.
{"formula": "Ba2ScAlSe5", "space_group": "Cmc2_1", "property": "lattice thermal conductivity", "of": {"temperature_K": 600}, "method": {"name": "the phonons' Boltzmann equation with three-phonon, four-phonon and isotope scattering, and wave-like tunnelling between branches, on forces from r²SCAN+rVV10", "program": "The DFT code, phono3py 4.13 and FourPhonon 1.3, with our own scripts for the force constants", "known_error": "In our test of r²SCAN near 300 K on 44 crystals that are bonded in three dimensions, it lay typically 13% above single crystals' measured values and 50% above polycrystals', and one in ten was off by a factor of 2."}, "notes": ["The crystal is taken as perfectly ordered, and any mixing of its elements on one kind of site, as in a solid solution, would usually lower the conductivity, and greatly if their masses differ widely.", "The conductivity is a mean over directions, for the perfect lattice as it is at 0 K, whether or not that survives to this temperature.", "The force constants were fitted to the forces in 78 randomly displaced supercells, with Born charges found by perturbation theory with r²SCAN.", "The strongest bonds set the cubic forces' share, which says little of a loosely held atom.", "The carriers' medians are weighted by the heat that each mode carries, and that of the free path needn't be the product of the other two. These medians follow whichever modes still carry the heat, so more scattering can raise them.", "The carriers' speed along a direction is only its part that way, and the figures that name no direction are of the mean.", "Branches are counted from the lowest at each wavevector.", "The phonons' mesh has 390 wavevectors, and a listed mode's share of the heat is that of all its equivalent wavevectors together. The modes nearest Γ also stand for the longer waves that the mesh misses, so their shares, and those of the lowest frequencies, depend on the mesh.", "Tunnelling between branches is in the conductivity, and is left out of the shares of the heat and of the medians.", "An element's sites are numbered in the order in which the structure lists them.", "Wavevectors q are in the reciprocal axes of the conventional cell. After ≡ comes the shortest equivalent one.", "The remaining notes are on the crystal's structure and ground state.", "The gap in r²SCAN+rVV10 is typically 20 to 30% too narrow, by our tests."], "structure": {"cell": {"a": 4.107, "b": 18.557, "c": 13.191}, "sites": [["Ba", "4a", 0, 0.1207, 0], ["Ba", "4a", 0, 0.1304, 0.3662], ["Sc", "4a", 0, 0.2075, 0.661], ["Al", "4a", 0, 0.4378, 0.2542], ["Se", "4a", 0, 0.0498, 0.6521], ["Se", "4a", 0, 0.2955, 0.0291], ["Se", "4a", 0, 0.3124, 0.306], ["Se", "4a", 0, 0.3462, 0.6806], ["Se", "4a", 0, 0.5, 0.4079]], "relaxed_in": "r²SCAN+rVV10", "starting_structure": "a calculated one from the Alexandria database"}, "values": {"conductivity_W_per_m_K": 1.0, "conductivity_by_axis_W_per_m_K": {"a": 1.8, "b": 0.56, "c": 0.74}, "isotopically_pure_conductivity_W_per_m_K": 1.0, "conductivity_in_100_nm_grains_W_per_m_K": 0.88, "conductivity_by_axis_within_one_100_nm_grain_W_per_m_K": {"a": 1.6, "b": 0.45, "c": 0.61}, "frequency_below_which_heat_is_carried_in_100_nm_grains_cm-1": {"50%": 46, "90%": 135}, "percent_of_heat_by_the_lowest_three_branches_in_100_nm_grains": 47, "lattice_thermal_diffusivity_mm2_per_s": 0.7, "isochoric_heat_capacity_MJ_per_m3_K": 1.46, "heat_carriers": {"median_free_path_nm": 10, "median_speed_km_per_s": 1.8, "median_lifetime_ps": 5.1, "percent_of_heat_capacity_that_carries_half_the_heat": 1.2}, "heat_carriers_along_the_best_direction": {"median_speed_km_per_s": 1.4, "median_lifetime_ps": 4.0, "percent_of_heat_capacity_that_carries_half_the_heat": 1.7}, "heat_carriers_along_the_worst_direction": {"median_speed_km_per_s": 1.5, "median_lifetime_ps": 11, "percent_of_heat_capacity_that_carries_half_the_heat": 0.15}, "frequency_below_which_heat_is_carried_cm-1": {"50%": 38, "90%": 121}, "percent_of_heat_by_frequency_cm-1": {"0 to 20": 22, "20 to 40": 32, "40 to 60": 17, "60 to 80": 11, "80 to 100": 6, "100 to 120": 3, "120 to 140": 3, "140 to 160": 1, "160 to 180": 0, "180 to 200": 1, "over 200": 5}, "percent_of_heat_by_branch": {"1": 21, "2": 17, "3": 17, "4": 8, "5": 4, "6": 2, "7 to 54": 31}, "modes_that_carry_the_most_heat": [{"branch": 1, "at": "q = (1/13, 0, 1/5)", "equivalent_wavevectors": 4, "frequency_cm-1": 17, "speed_km_per_s": 2.1, "lifetime_ps": 40, "percent_of_heat": 2.9}, {"branch": 3, "at": "q = (1/13, 0, 0)", "equivalent_wavevectors": 2, "frequency_cm-1": 27, "speed_km_per_s": 4.1, "lifetime_ps": 15, "percent_of_heat": 2.6}, {"branch": 3, "at": "q = (0, 0, 1/5)", "equivalent_wavevectors": 2, "frequency_cm-1": 18, "speed_km_per_s": 3.4, "lifetime_ps": 26, "percent_of_heat": 2.4}, {"branch": 2, "at": "q = (1/13, 1/3, 1/5)", "equivalent_wavevectors": 8, "frequency_cm-1": 21, "speed_km_per_s": 2.0, "lifetime_ps": 18, "percent_of_heat": 2.1}, {"branch": 3, "at": "q = (1/13, 1/3, 0)", "equivalent_wavevectors": 4, "frequency_cm-1": 34, "speed_km_per_s": 3.8, "lifetime_ps": 8.5, "percent_of_heat": 2.1}, {"branch": 3, "at": "q = (0, 1/3, 1/5)", "equivalent_wavevectors": 4, "frequency_cm-1": 27, "speed_km_per_s": 3.1, "lifetime_ps": 13, "percent_of_heat": 1.9}, {"branch": 1, "at": "q = (1/13, 0, 0)", "equivalent_wavevectors": 2, "frequency_cm-1": 15, "speed_km_per_s": 2.4, "lifetime_ps": 32, "percent_of_heat": 1.9}, {"branch": 2, "at": "q = (0, 1/3, 0)", "equivalent_wavevectors": 2, "frequency_cm-1": 14, "speed_km_per_s": 2.4, "lifetime_ps": 35, "percent_of_heat": 1.9}], "heat_capacity_weighted_anharmonic_linewidth_percent_of_frequency": 3.7, "cubic_forces_at_classical_thermal_displacements_percent_of_harmonic": 27, "four_phonon_percent_of_heat_carrying_phonons_scattering": 13, "tunnelling_percent_of_conductivity": 17}, "ground_state": {"method": "r²SCAN+rVV10", "program": "dft", "energy_above_hull_meV_per_atom": 9, "magnetic_order": "none"}, "notes_on_the_results": {"notes": ["The conductivity would be 15% higher without four-phonon scattering, and 1% lower in the relaxation-time approximation.", "Our own correction for the longest sound waves, which phono3py's mesh samples poorly, gives 11% of the conductivity.", "The grains' walls are taken to scatter every phonon. The conductivity in grains includes 0.18 W/(m K) of tunnelling, which was calculated again with the walls' scattering added to the modes' widths. The values by axis within one grain include tunnelling.", "Tunnelling isn't calculated again for the mean values without four-phonon scattering and with one isotope of each element, but is held at 0.18 W/(m K).", "By the fitted force constants, the lowest optical mode at Γ is 34 cm⁻¹, with 58% of its kinetic energy on Se (21% on Se1 and 14% on Se2) and 34% on Ba (18% on Ba1 and 16% on Ba2); and the lowest mode of the waves that double the cell, at the zone-boundary point q = (1, 0, 0) ≡ (0, 1, 0), is 23 cm⁻¹, moving the atoms mostly along c, with 52% of its kinetic energy on Ba (30% on Ba2 and 22% on Ba1) and 40% on Se (14% on Se4 and 13% on Se2). Under 40 cm⁻¹ the fit can be off by tens of cm⁻¹, and can hide a weak instability. A mode can be low because its atoms are heavy, so these shares needn't show which atom is held most loosely.", "A separate calculation of its harmonic spectrum, by frozen waves, found no imaginary mode at its own wavevectors."]}, "run_times": {"this_property": ["Drawing of randomly displaced supercells: 2 s on 4 vCPUs (AMD EPYC).", "r²SCAN+rVV10 single point, 82 runs: from 11 s (90 atoms, 2 k-points) to 1.9 min (90 atoms, 2×2×2 k-mesh) on 16 vCPUs, summing to 42 min.", "r²SCAN DFPT permittivity and Born charges with their ground state (18 atoms, 40 k-points, further k-points of its own for the field's response): 89 s on 16 vCPUs (Intel Xeon).", "phono3py and FourPhonon, phonon Boltzmann transport with three-phonon scattering and randomly sampled four-phonon processes, after a fit of force constants to given forces (18 atoms, 390 three-phonon q-points): 4.2 min on 16 vCPUs (AMD EPYC).", "Together these used 13 vCPU-hours."]}}